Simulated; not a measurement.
{"formula": "BaSrMgAsP", "space_group": "Cmc2_1", "property": "electric field gradients and quadrupole couplings", "method": {"name": "r²SCAN+rVV10", "program": "dft", "known_error": "In our tests on 74 crystals, 83 quadrupole couplings of various elements lay typically 10% from the measured ones, and within 25% four times in five, though small ones can be far off."}, "notes": ["The gradients are for atoms at rest. Vzz is the tensor's principal value of largest size. A coupling is the size of eQVzz/h, for the isotope's tabulated quadrupole moment Q (Stone, IAEA, INDC(NDS)-0833, 2021).", "The remaining notes are on the crystal's structure and ground state.", "The gap in r²SCAN+rVV10 is typically 20 to 30% too narrow, by our tests."], "caution": "Some of these results are doubtful; see the notes after them.", "values": {"sites": {"Ba": {"Vzz_1e21_V_per_m2": 10.8, "asymmetry": 0.63, "isotope": "137Ba", "quadrupole_coupling_size_MHz": 61.4, "highest_NQR_line_MHz": 32.7}, "Sr": {"Vzz_1e21_V_per_m2": 4.34, "asymmetry": 0.32, "isotope": "87Sr", "quadrupole_coupling_size_MHz": 32.0, "highest_NQR_line_MHz": 5.29}, "Mg": {"Vzz_1e21_V_per_m2": -1.06, "asymmetry": 0.52, "isotope": "25Mg", "quadrupole_coupling_size_MHz": 5.08, "highest_NQR_line_MHz": 1.46}, "As": {"Vzz_1e21_V_per_m2": -7.21, "asymmetry": 0.8, "Vzz_axis": "along a", "isotope": "75As", "quadrupole_coupling_size_MHz": 54.2, "highest_NQR_line_MHz": 29.9}, "P": {"Vzz_1e21_V_per_m2": -2.3, "asymmetry": 0.22}}}, "structure": {"cell": {"a": 4.463, "b": 17.176, "c": 7.645}, "sites": [["Ba", "4a", 0, 0.2064, 0], ["Sr", "4a", 0, 0.0351, 0.3307], ["Mg", "4a", 0, 0.4073, 0.1768], ["As", "4a", 0, 0.442, 0.5344], ["P", "4a", 0, 0.1624, 0.5974]], "relaxed_in": "r²SCAN+rVV10", "starting_structure": "a calculated one from the Open Quantum Materials Database"}, "ground_state": {"method": "r²SCAN+rVV10", "program": "dft", "energy_above_hull_meV_per_atom": 0, "magnetic_order": "none"}, "notes_on_the_results": {"notes": ["By Löwdin's projections, As's p orbital along the axis of Vzz holds 1.44 electrons, and the two across it 1.42 each on average. These counts move charge from anions to cations, so they compare only between sites with like neighbours, and to about 0.03 electron. In our tests an imbalance of under 0.2 electron followed the gradient poorly.", "Where the asymmetry is near 1, Vzz's sign and axis say little."]}, "run_times": {"this_property": ["r²SCAN+rVV10 single point with electric field gradients (10 atoms, 160 k-points): 26 s on 4 vCPUs (AMD EPYC).", "r²SCAN+rVV10 single point (10 atoms, 160 k-points): 42 s on 4 vCPUs (AMD EPYC).", "Together these used 4.5 vCPU-minutes."]}}